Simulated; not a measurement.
{"formula": "Rb3Co(CN)6", "space_group": "P2_1/c", "property": "refractive index and optical absorption", "method": {"name": "r²SCAN by independent particles, moved to HSE06's gap, without excitons, local fields, phonons or spin–orbit coupling", "program": "dft"}, "notes": ["The onsets share the error of HSE06's gap. In our tests on eight compounds of Cr, Fe, Co or Ni without moments, HSE06's gap was always wider than the measured one, by 0.5 to 2.3 eV, about as much as it lay above plain r²SCAN's.", "The remaining notes are on the crystal's structure and ground state.", "The gap in r²SCAN is typically 20 to 30% too narrow, by our tests.", "r²SCAN puts the magnetic metals Cr, Fe and Co too low in energy beside many of their compounds, so this crystal's energy above the hull may be too high."], "caution": "Some of these results are doubtful; see the notes after them.", "structure": {"cell": {"a": 7.242, "b": 10.615, "c": 8.688, "beta": 108.04}, "sites": [["Rb", "2a", 0, 0, 0], ["Rb", "4e", 0.4986, 0.2281, 0.1269], ["Co", "2c", 0, 0, 0.5], ["C", "4e", 0.1163, 0.6592, 0.0228], ["C", "4e", 0.1738, 0.0556, 0.3925], ["C", "4e", 0.181, 0.0463, 0.6983], ["N", "4e", 0.1952, 0.7439, 0.5406], ["N", "4e", 0.2811, 0.0895, 0.3254], ["N", "4e", 0.2936, 0.0731, 0.8219]], "relaxed_in": "r²SCAN", "starting_structure": "a calculated one from the Materials Cloud three-dimensional crystals database, as copied in the data set Massive Atomic Diversity"}, "values": {"refractive_index_at_long_wavelengths": 1.58, "electronic_permittivity": 2.49, "refractive_index_at_589_nm": 1.59, "refractive_index_at_589_nm_by_polarisation": {"along b": 1.59, "at 14° from c": 1.6, "at 32° from a": 1.6}, "birefringence_at_long_wavelengths": 0.016, "birefringence_at_589_nm": 0.017, "abbe_number": 53, "onset_of_direct_absorption_at_1_per_μm_eV": 6.96, "onset_above_band_gap_eV": 0.09, "onset_of_direct_absorption_at_10_per_μm_eV": 7.79, "direct_absorption_at_589_nm_per_μm": 0, "efficiency_of_an_ideal_solar_cell_0.5_μm_thick_by_direct_absorption_percent": 0.0}, "ground_state": {"method": "r²SCAN", "program": "dft", "energy_above_hull_meV_per_atom": 38, "magnetic_order": "none"}, "notes_on_the_results": {"notes": ["The shift to HSE06's gap, of 2.03 eV, is probably set by d or f levels. It would then be false for the other transitions, and this spectrum far from the real one.", "Every transition is moved up by 2.03 eV, which makes the least direct gap 6.89 eV, as in HSE06. That is also its band gap, to within 0.02 eV.", "The transition across r²SCAN's least direct gap, at Γ, is forbidden or nearly so: its Kane energy 2|p|²/m is under 0.01 eV. The first transition at that point whose mean Kane energy is 1 eV or more lies 0.97 eV higher.", "The polarisations' onsets lie close together: their spread, from where one reaches 1 per μm to where all do, is 0.02 eV.", "Up to 14 eV, the mean ε₂, smoothed, has 5 peaks, of which the lowest in energy and the most prominent are 5.5 at 7.9 eV, 6.7 at 9.3 eV, 3.8 at 10.2 eV and 2.6 at 13.3 eV.", "If this gap lies between the filled and the empty d levels of Co, HSE06 may overstate it, since in pyrite it sets such levels over 1 eV farther apart than GW does (Zhang and Jiang, 2021, Front. Chem. 9, 747972). The onsets would then be too high, and the index too low."], "on_the_method": {"known_error": "In our test on pyrite, in which so large a shift was set by d levels, this method put the edge of absorption over 1 eV too high."}}, "run_times": {"this_property": ["HSE06 single point with band energies (32 atoms, 12 k-points, bands at 9 k-points): 58 s on 16 vCPUs (AMD EPYC).", "r²SCAN single point with independent-particle optics, 2 runs (32 atoms, 36 k-points): 30 s (1 k-point for the optics, 82 empty bands) and 3.8 min (132 empty bands) on 16 vCPUs (AMD EPYC).", "Together these used 84 vCPU-minutes."]}}